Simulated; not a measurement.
{"property": "adsorption energy", "adsorbate": "CF2", "adsorbate_name": "difluorocarbene", "adsorbate_formula": "CF2", "surface": "TiN(111), with a full layer of O in the places of the next N, and H on one O in three", "series": ["Adsorption of CF2 on the metals, nitrides and oxides that meet in selective deposition, changing the surface", "Adsorption of CF2 on TiN(111), changing how the surface is ended"], "definition": "The energy of the slab with one adsorbate, less those of the relaxed clean slab and the free adsorbate, so that a negative one means binding. It has no zero-point, thermal or spin–orbit term.", "method": "Plane-wave PAW DFT, with a dipole correction and Gaussian smearing of 0.2 eV, extrapolated to none. r²SCAN+rVV10 relaxed the slabs at a cutoff of 570 eV with a shifted 2×2 mesh, and their energies are single points with a shifted 3×3 mesh. rev-vdW-DF2 and vdW-DF2 each relaxed the lowest structure and its references again, with no search of its own (so a looser form may be lower in it) and with the slab scaled to its own lattice, at 510 eV (570 for vdW-DF2). The free adsorbate is in a box, at Γ with 0.01 eV of smearing. The DFT code's cutoffs are the middle of a smooth edge, and its single points have its search for lower electronic states. The slab's runs have no spin.", "slab": "The slab was cut from the bulk crystal, with 7 atomic layers, of which 4 are Ti. The lowest 3 are held at the bulk's places. A held layer of O covers its back. Its cell has 48 Ti, 36 N, 24 O and 4 H, and one adsorbate on one side, which is 1.08 per nm².", "search": "The learned potential PET-MAD with D3 and another learned potential proposed poses from 208 starts and 24 further moves. DFT took a few steps in 12 trials, and went on to relax 3. The search was for the whole molecule, and didn't look for its reactions, whose products may lie much lower. Starts were put in contact, so a barrier may lie between the gas and a structure here.", "known_errors": "This sort of face wasn't checked against measurements. On others r²SCAN+rVV10 mostly bound small adsorbates too strongly, with mean errors of 23% for atoms, radicals and CO on bare metals, 31% for other molecules there and 41% on bare conducting compounds. Against the RPA on its own structures, on Cu, Ru, Mo and TiN, r²SCAN+rVV10 bound molecules more strongly by 0.42 eV on average (44%, in 38 cases), and atoms and radicals by 0.45 eV (12%, in 17). rev-vdW-DF2 did so by 21% and 13%. In 70 random cases, two searches that were at least as thorough as this one differed by over 0.05 eV in five (by up to 1.2 eV, or about 50%), and in a sixth only one of them found a minimum with the molecule whole. So a lower structure is missed in a few per cent or more. In 25 cases, 1.3 to 2 times the area moved the energy by 0.02 eV on average (1%), and 0.19 at most. On ten metallic faces two more held layers moved CO's and O's energies by 0.06 eV on average (2%), and by 0.13 at most.", "notes": ["The full, ordered layer is an idealised ending."], "adsorption_energy_eV": {"r²SCAN+rVV10": -0.83, "rev-vdW-DF2": -0.68, "vdW-DF2": -0.29}, "agreement": "The 3 functionals agree on the sign. They span 0.54 eV, or 65% of r²SCAN+rVV10's value.", "lower_product_from_another_start": {"about": "So in r²SCAN+rVV10 the whole adsorbate is at best metastable. The barrier to this wasn't calculated and may be high, and other products may lie lower.", "binding": "It has become CHF2 (with H from the slab, bonded to the surface's O). Within the slab 1 O–H bond opened.", "energy_from_the_same_zero_eV": {"r²SCAN+rVV10": -2.83, "rev-vdW-DF2": -2.61, "vdW-DF2": -2.33}}, "in_r²SCAN+rVV10": {"geometry": {"about": "A bond here is a distance within 0.4 Å of the sum of two covalent radii, or 0.3 Å with H.", "binding": "Its C is bonded to 1 O and 1 Ti of the surface.", "bonds_to_the_surface": {"adsorbate C (which had bonds to 2 F) to surface Ti (which had 3 N and 3 O among its neighbours)": {"ang": [2.12], "bond_index_ICOBI": [0.64]}, "adsorbate C (which had bonds to 2 F) to surface O (which had bonds to 3 Ti)": {"ang": [1.38], "bond_index_ICOBI": [0.97]}}, "height_of_its_lowest_C_over_the_outermost_O_ang": 1.06, "its_most_changed_bonds_free_and_adsorbed_ang": {"C–F": [[1.305, 1.368], [1.305, 1.368]]}, "angles_free_and_adsorbed_deg": {"at its bonded C": [[104.5], [104.4]]}, "largest_move_in_the_slab_but_for_H_ang": {"O": 0.3}, "shortest_distance_to_its_periodic_images_ang": 8.49}, "parts_of_the_energy_eV": {"straining_the_slab": 0.93, "straining_the_adsorbate": 0.16, "joining_the_two_in_those_shapes": -1.92}, "rVV10's_term_within_the_whole_eV": -0.23, "bader_charges_e": {"net_on_the_adsorbate's_atoms": 0.1, "at_its_closest_bonds_before_and_after": {"surface Ti (which had 3 N and 3 O among its neighbours)": [1.99, 1.93], "adsorbate C (which had bonds to 2 F)": [1.37, 1.46], "surface O (which had bonds to 3 Ti)": [-1.23, -1.28]}}, "dipole_of_the_free_adsorbate_debye": 0.68, "work_function_clean_and_covered_eV": [3.53, 4.03], "d_band_centre_of_the_clean_site_from_the_fermi_level_eV": {"Ti": 0.76}, "vibrations": {"about": "Harmonic and unscaled. The slab is fixed but for atoms bonded to the adsorbate (unless 6.5 or more times as heavy as their partner), so some modes are partly the slab's. The zero-point change is with all of it fixed. The adsorbed list has only modes with over 12% of their kinetic energy on the adsorbate. Modes against the surface are rough, and those under 100 cm⁻¹ aren't listed.", "free_per_cm": [1214, 1086, 669], "adsorbed_per_cm": [1087, 1016, 942, 727, 561, 554, 350, 340, 320, 267, 195, 158, 133, 120], "change_of_zero_point_energy_on_adsorption_eV": 0.11}, "structure": {"about": "In Å, from the slab's nearest atom, with z along the outward normal.", "cell_ang": [[10.347, 0.0, 0.0], [-5.174, 8.961, 0.0], [0.0, 0.0, 27.0]], "adsorbate": ["C 0.48 -0.91 0.92", "F -0.53 -1.31 1.74", "F 1.38 -0.30 1.75"], "nearest_atoms_of_the_slab": ["O 0.00 0.00 0.00", "H -2.42 -1.69 0.87", "Ti 0.91 -1.71 -1.00", "H 2.85 -1.67 0.87", "O 2.81 -1.73 -0.09", "O 0.07 -3.30 -0.19", "O -2.50 -1.70 -0.09", "O 2.71 1.30 -0.20", "Ti 1.04 1.31 -1.25", "Ti -1.68 -0.14 -1.26", "H 0.12 2.78 0.88", "N -0.73 -1.69 -2.35", "N 1.82 -0.23 -2.35", "Ti 3.60 -0.12 -1.22", "Ti -1.59 -3.26 -1.23", "O -2.50 1.31 -0.19", "O 0.11 2.81 -0.09"]}}, "as_the_other_functionals_relaxed_it": {"rev-vdW-DF2": {"lattice_longer_by_percent": 0.1, "binding": "Its C is bonded to 1 O and 1 Ti of the surface. It accepts 1 hydrogen bond.", "bond_from_its_C_to_Ti_ang": 2.15}, "vdW-DF2": {"lattice_longer_by_percent": 2.5, "binding": "Its C is bonded to 1 O and 1 Ti of the surface. It accepts 1 hydrogen bond.", "bond_from_its_C_to_Ti_ang": 2.18}}, "orbital_levels_from_the_vacuum_eV": {"about": "An empty level within 1.2 eV of the vacuum is left out.", "r²SCAN+rVV10": {"free_adsorbate": {"highest_filled": -7.59, "lowest_empty": -3.33}}}, "runs_below": "They are those on the slab with its adsorbate, and any that ran out of memory. The references' had like inputs, and are left out with their warnings. The first steps were stopped after six on purpose, which the DFT code can call a failure.", "run_times": ["relaxations with a learned potential, and not DFT (115 atoms): 31 s on one shared H100.", "search for poses with the learned potential PET-MAD-S 1.6.0 and D3 (115 atoms): 1,057 s on 16 vCPUs (AMD EPYC).", "r²SCAN+rVV10 first steps from several poses in the DFT code, 4 runs (115 atoms): 363 to 813 s each on 8 vCPUs (AMD EPYC).", "r²SCAN+rVV10 relaxation, 2 runs (115 atoms): 207 to 570 s each on 8 vCPUs (AMD EPYC, Intel Xeon).", "r²SCAN+rVV10 forces at displaced structures, for vibrations, in the DFT code (115 atoms): 1,402 s on 8 vCPUs (AMD EPYC).", "run in the DFT code that needed more memory: 585 s on 8 vCPUs (AMD EPYC).", "r²SCAN+rVV10 single point (115 atoms): 447 s on 16 vCPUs (AMD EPYC).", "r²SCAN+rVV10 single point (115 atoms): 481 s on 8 vCPUs (AMD EPYC).", "rev-vdW-DF2 relaxation, 2 runs (115 atoms): 139 to 162 s each on 8 vCPUs (AMD EPYC, Intel Xeon).", "rev-vdW-DF2 single point, 2 runs (115 atoms): 118 to 167 s each on 8 vCPUs (AMD EPYC).", "vdW-DF2 relaxation, 2 runs (115 atoms): 297 to 548 s each on 8 vCPUs (AMD EPYC, Intel Xeon).", "vdW-DF2 single point, 2 runs (115 atoms): 160 to 188 s each on 8 vCPUs (AMD EPYC)."]}